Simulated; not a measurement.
{"formula": "Ra2PaAmO6", "space_group": "Fm-3m", "property": "magnetic ordering temperature, exchange couplings and magnons", "method": {"name": "r²SCAN fit to collinear orders' energies, with a classical Monte Carlo", "program": "The DFT code and UppASD 6.0.2", "known_error": "Our tests had too few crystals with such spins to give its error."}, "notes": ["These values belong to the calculated collinear order, which may well not be the real one, and another order would have others.", "The couplings are from the energies of collinear orders, with the relaxed crystal held. 10 runs were made, in cells of up to 40 atoms. The k-meshes have 32 to 64 points. The order's distortion, which is averaged out of the structure, is left out of these runs too. It lowers the calculated order, so the model can understate that order's stability and its ordering temperature.", "The Curie–Weiss temperature is much rougher than an ordering temperature, and can have the wrong sign where couplings compete.", "With the same couplings, quantum spins S would have mean-field and Curie–Weiss temperatures (S + 1)/S times as large as these classical ones.", "The remaining notes are on the crystal's structure and ground state.", "Nearly all the compounds of Am and Ra from which the hull is built are copies of like elements' compounds, so a missing competing phase is likelier than usual.", "Few compounds of Pa have been made, so a missing competing phase is likelier than usual.", "A partly filled 5f shell has several states in r²SCAN, and a calculation can end in one that is up to 0.1 eV per atom above the lowest, with another gap and another ranking of the magnetic orders. In our tests against measurement, r²SCAN bound trivalent americium too weakly, by about 0.8 eV for each Am atom, and tetravalent by 0.4. So it can make americium divalent where it really isn't.", "The ground state's moments on americium are the spins alone, without the orbital moments that spin–orbit coupling brings. In trivalent americium, the usual kind, the orbital moment cancels the spin, so americium may really have no moment.", "r²SCAN puts the filled 5f levels of americium too high and the empty ones too low, so the real gap may be much wider than r²SCAN's, as it was by 1.5 to 2 eV in our tests of three dioxides.", "With spin–orbit coupling a gap in r²SCAN is usually too narrow, so it needn't be nearer the real one than the gap without.", "r²SCAN can choose the wrong magnetic order, or give one to a crystal that really has none."], "caution": "Some of these results are doubtful; see the notes after them.", "values": {"neel_temperature_K": null}, "structure": {"cell": {"a": 8.995}, "sites": [["Ra", "8c", 0.25, 0.25, 0.25], ["Pa", "4a", 0, 0, 0], ["Am", "4b", 0.5, 0.5, 0.5], ["O", "24e", 0.242, 0, 0]], "relaxed_in": "r²SCAN", "starting_structure": "a guess, made by putting other elements into another crystal's structure, with its cell estimated from like compounds, by learned potentials and a fit to DFT's volumes"}, "ground_state": {"method": "r²SCAN", "program": "dft", "energy_above_hull_meV_per_atom": 0, "magnetic_order": "antiferromagnetic", "kind_of_order_is_decided_in_this_method": false}, "notes_on_the_results": {"notes": ["The fit is too poor for any of the figures below to be given as a value. Such a misfit comes from couplings of more than two spins, from orbitals that are filled differently in different orders, or from longer couplings than could be fitted.", "They are fitted to E = −Σ J e·e over pairs of unit vectors, so a positive J favours parallel spins. There are 2 couplings, out to 9.0 Å, which take in those of longer bonds. Of the couplings, 1 is too small to tell from none, and taken as none. The fit misses the energies by 52 meV per spin, where those energies span 190 meV per spin. The spins are Am 6.0 μB, by the orders' net moments. Spin–orbit coupling is left out, and the functional describes the f moments of Am badly, so what follows may be far from the truth.", "The chief couplings in meV, each with the first atom's number of such neighbours and how their spins lie: Am–Am −19.7 (6 at 8.99 Å, opposed).", "All of one atom's couplings add up to: Am +118 meV. In such a sum each counts as positive where it favours this order. In the model, parallel spins lie 118 meV per spin above this order, with the structure held.", "In the model this order is stable against every small turn, so no spiral, canting or other order lies lower.", "In a classical Monte Carlo (UppASD) it orders at 337 K, against 457 K in mean field. The order's stiffness depends on distant couplings, which stand in for all longer ones, so the Monte Carlo's figure is rough. The Curie–Weiss temperature is −457 K for these classical spins.", "Magnons, by UppASD's linear spin-wave theory without anisotropy: their band is 39 meV wide, and long waves travel at 31 km/s. But the long waves depend too much on distant couplings for that to be given as a value.", "The remaining notes are on the crystal's structure and ground state.", "The magnetic order is undecided, since the lowest states are too close to rank with confidence.", "The gap depends on the order: in r²SCAN and on the same k-points, another state, with a net moment of 6.0 μB per formula unit, has a gap that is 0.14 eV narrower.", "In its magnetic order, a distortion strains the crystal by up to 0.7% and shifts atoms by up to 0.05 Å, which is averaged out in the structure that is given."]}, "run_times": {"this_property": ["r²SCAN single point, 4 runs (20 atoms, 64 k-points, spin-polarised): 1.9 to 4.6 min each on 4 vCPUs (Intel Xeon), summing to 14 min.", "r²SCAN single point, 6 runs (40 atoms, spin-polarised): from 62 s (32 k-points) to 3.2 min (36 k-points) on 16 vCPUs, summing to 13 min.", "UppASD, classical Heisenberg Monte Carlo temperature scan with the model's ground state and spin waves (2 spins and 6 couplings per cell, supercells of some thousands of spins): 16 s on 16 vCPUs (Intel Xeon).", "Together these used 4.4 vCPU-hours."]}}